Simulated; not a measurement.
{"formula": "Y10RuIn3", "space_group": "P6_3/mmc", "property": "electric field gradients and quadrupole couplings", "method": {"name": "r²SCAN", "program": "dft", "known_error": "In our tests on 74 crystals, 83 quadrupole couplings of various elements lay typically 10% from the measured ones, and within 25% four times in five, though small ones can be far off."}, "notes": ["The gradients are for atoms at rest. Vzz is the tensor's principal value of largest size. A coupling is the size of eQVzz/h, for the isotope's tabulated quadrupole moment Q (Stone, IAEA, INDC(NDS)-0833, 2021). A site's number counts its element's sites in the structure's order.", "Spin–orbit coupling is left out, which can move the gradients at and beside In. In our tests it moved some heavy elements' by next to nothing, and Bi's in Bi₂Se₃ by over half."], "caution": "Some of these results are doubtful; see the notes after them.", "values": {"sites": {"Y1": {"Vzz_1e21_V_per_m2": -2.98, "asymmetry": 0.0}, "Y2": {"Vzz_1e21_V_per_m2": 2.19, "asymmetry": 0.48}, "Y3": {"Vzz_1e21_V_per_m2": -5.8, "asymmetry": 0.32}, "Ru": {"Vzz_1e21_V_per_m2": 12.6, "asymmetry": 0.0, "isotope": "101Ru", "quadrupole_coupling_size_MHz": 140, "highest_NQR_line_MHz": 42.1}, "In": {"Vzz_1e21_V_per_m2": -7.47, "asymmetry": 0.95, "Vzz_axis": "along c", "isotope": "115In", "quadrupole_coupling_size_MHz": 140, "highest_NQR_line_MHz": 21.5}}}, "structure": {"cell": {"a": 9.826, "c": 9.666}, "sites": [["Y", "2a", 0, 0, 0], ["Y", "6h", 0.5401, 0.0802, 0.25], ["Y", "12k", 0.2106, 0.4212, 0.0615], ["Ru", "2c", "1/3", "2/3", 0.25], ["In", "6h", 0.8819, 0.7638, 0.25]], "relaxed_in": "r²SCAN", "starting_structure": "a guess, made by putting other elements into another crystal's structure, and relaxing or resizing it with learned potentials"}, "ground_state": {"method": "r²SCAN", "program": "dft", "energy_above_hull_meV_per_atom": 4, "magnetic_order": "none"}, "notes_on_the_results": {"notes": ["By Löwdin's projections, In's p orbital along the axis of Vzz holds 0.98 electrons, and the two across it 0.83 each on average. These counts move charge from anions to cations, so they compare only between sites with like neighbours, and to about 0.03 electron. In our tests an imbalance of under 0.2 electron followed the gradient poorly.", "At Y1, Y2, Y3 and Ru, a coarser mesh of k-points may change the gradient by up to a quarter, or by 0.04 × 10²¹ V/m² where it is small.", "Where the asymmetry is near 1, Vzz's sign and axis say little."]}, "run_times": {"this_property": ["r²SCAN single point with electric field gradients, 2 runs (28 atoms): 25 s (5×5×5 k-mesh) and 34 s (162 k-points) on 16 vCPUs (Intel Xeon).", "r²SCAN single point (28 atoms, 5×5×5 k-mesh): 25 s on 16 vCPUs (Intel Xeon).", "Together these used 22 vCPU-minutes."]}}